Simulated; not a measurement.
{"formula": "Rh2Ir", "space_group": "I4/mmm", "property": "Mössbauer parameters", "of": {"nucleus": "193Ir"}, "method": {"name": "r²SCAN", "program": "dft", "known_error": "These runs use's own PAW data, which differ from the ground state's."}, "notes": ["Spin–orbit coupling is left out, which can move the gradients at and beside Ir. In our tests it moved some heavy elements' by next to nothing, and Bi's in Bi₂Se₃ by over half."], "caution": "The crystal's structure or ground state is in some doubt; see the notes after the results.", "values": {"sites": {"Ir": {"isomer_shift_mm_per_s": 0.57, "quadrupole_splitting_mm_per_s": 0.2, "Vzz_1e21_V_per_m2": 1.31, "asymmetry": 0, "Vzz_axis": "along c"}}}, "structure": {"cell": {"a": 2.697, "c": 11.456}, "sites": [["Rh", "4e", 0, 0, 0.3351], ["Ir", "2a", 0, 0, 0]], "relaxed_in": "r²SCAN", "starting_structure": "a calculated one from the Alexandria database"}, "ground_state": {"method": "r²SCAN", "program": "dft", "energy_above_hull_meV_per_atom": 7, "magnetic_order": "none"}, "notes_on_the_results": {"notes": ["The parameters are for atoms at rest. Velocities are for the γ ray of 73 keV. The splitting has the sign of eQVzz, for the ground level's tabulated quadrupole moment Q of +751 mb (Stone, IAEA, INDC(NDS)-0833, 2021).", "By Löwdin's projections in the DFT code, Ir's d orbitals hold 7.82 electrons, and dxy + dx²−y² − (dxz + dyz)/2 − dz² is −0.01, with z along the axis of Vzz. These counts move charge from anions to cations, so they compare only between sites with like neighbours, and to about 0.03 electron. A positive imbalance makes Vzz more positive, but uneven p orbitals, which aren't counted, often outweigh it.", "The isomer shift is against Ir metal, from the density at the nucleus by a straight line that is fitted to the measured shifts of 7 sites. So few sites make the known error itself unsure, and five of them are complex ions, which we calculated in salts of our own choice.", "The remaining notes are on the crystal's structure and ground state.", "The crystal lies 7 meV per atom above another structure of this formula, one from Alexandria in space group Immm."]}, "run_times": {"this_property": ["r²SCAN single point with electric field gradients (3 atoms, 24,696 k-points): 1.8 min on 4 vCPUs (Intel Xeon).", "r²SCAN single point with electric field gradients on a coarser k-mesh as a check (3 atoms, 9,000 k-points): 12 s on 4 vCPUs (Intel Xeon).", "r²SCAN single point (3 atoms, 5,400 k-points): 17 s on 4 vCPUs (AMD EPYC).", "Together these used 9.2 vCPU-minutes."]}}